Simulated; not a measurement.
{"formula": "Na2HfTe2S", "space_group": "C2/m", "property": "relaxed structure and formation energy", "method": {"name": "r²SCAN+rVV10", "program": "dft"}, "notes": ["A learned potential took the relaxation's first steps, and DFT finished it. No distortion of lower symmetry was looked for, except any that an order of spins or orbitals brings, so the crystal may be unstable against one.", "The values with spin–orbit coupling rest on a further run, with no atom moved. All the others leave it out.", "The hull is built from a list of measured and predicted phases of these elements, in the same method. Most of those were relaxed by a learned potential and then loosely by DFT, which in a few left the potential's cell as it was.", "In our tests the cohesive energies of 22 transition metals missed by 0.4 eV per atom on average, and a compound carries its elements' errors in proportion.", "A label such as Na1 counts that element's sites, in the structure's order.", "The formation energy is relative to bcc Na, hcp Hf, trigonal Te and orthorhombic S₈.", "Our list of phases has no other structure of this formula, so none was compared.", "Without spin–orbit coupling, a narrow gap in r²SCAN+rVV10 of a compound of Sb, Te, Hg or Tl can be too wide as well as too narrow.", "With spin–orbit coupling a gap in r²SCAN+rVV10 is usually too narrow, so it needn't be nearer the real one than the gap without."], "values": {"formation_energy_eV_per_atom": -1.276, "energy_above_hull_meV_per_atom": 27, "cohesive_energy_eV_per_atom": 4.12, "band_gap_eV": 1.02, "gap_is_direct": true, "least_direct_gap_eV": 1.02, "density_g_per_cm3": 5.38, "volume_Å3_per_atom": 26.31, "magnetic_order": "none", "formation_energy_with_spin_orbit_eV_per_atom": -1.271, "band_gap_with_spin_orbit_eV": 0.91, "least_direct_gap_with_spin_orbit_eV": 0.91, "dimensions_of_bonding": 3, "is_polar": false, "nearest_neighbours_Å": {"Hf–S": 2.53, "Hf–Te": 2.89, "Na–S": 2.97, "Na–Te": 3.06}, "neighbours": {"Na1": "2 S at 2.97 Å and 4 Te at 3.14 Å [NaS₂Te₄ octahedron, angles 81 to 99°]", "Na2": "2 S at 3.06 Å and 4 Te at 3.06 Å [NaS₂Te₄ octahedron, angles 83 to 97°]", "Na3": "4 Te (2 at 3.09 and 2 at 3.15 Å) and 2 S at 3.11 Å [NaTe₄S₂ octahedron, angles 79 to 111°]", "Hf": "2 S at 2.53 Å (87° apart) and 4 Te (2 at 2.89 and 2 at 2.96 Å) [HfS₂Te₄ octahedron, angles 82 to 97°]", "Te": "2 Hf at 2.89 and 2.96 Å and 4 Na at 3.06 to 3.15 Å", "S": "2 Hf at 2.53 Å (93° apart) and 4 Na (1 at 2.97, 1 at 3.06 and 2 at 3.11 Å)"}, "shortest_distances_of_other_pairs_Å": {"Na–Na": 3.52, "Hf–Hf": 3.68}, "lowest_mixture_of_other_formulas": [{"formula": "Na2HfTe3", "space_group": "C2/m", "share_of_atoms": 0.667, "formation_energy_eV_per_atom": -1.092, "structure_is_from": "Alexandria"}, {"formula": "Na2HfS3", "space_group": "C2/m", "share_of_atoms": 0.333, "formation_energy_eV_per_atom": -1.726, "structure_is_by_analogy": true}], "energy_above_that_mixture_meV_per_atom": 27}, "structure": {"cell": {"a": 7.274, "b": 12.303, "c": 7.445, "beta": 108.63}, "sites": [["Na", "2a", 0, 0, 0], ["Na", "2d", 0, 0.5, 0.5], ["Na", "4g", 0, 0.3571, 0], ["Hf", "4h", 0, 0.1494, 0.5], ["Te", "8j", 0.2449, 0.1814, 0.2664], ["S", "4i", 0.1971, 0, 0.7061]], "relaxed_in": "r²SCAN+rVV10", "before_relaxation": {"source": "a calculated one from the Open Quantum Materials Database", "space_group": "C2/m", "cell": {"a": 7.313, "b": 12.393, "c": 7.522, "beta": 108.65}, "sites": [["Na", "2a", 0, 0, 0], ["Na", "2d", 0, 0.5, 0.5], ["Na", "4g", 0, 0.3581, 0], ["Hf", "4h", 0, 0.1482, 0.5], ["Te", "8j", 0.2437, 0.1829, 0.2678], ["S", "4i", 0.1958, 0, 0.7047]]}}, "notes_on_the_results": {"notes": ["Through their 4 Te and 2 S, Na1 and Na3 each share edges with 8 Na and 4 Hf, and corners with 2 Na (Na–S/Te–Na 164 to 175°) and 4 Hf. Through its 4 Te and 2 S, Na2 shares edges with 6 Na and 6 Hf, and corners with 6 Na (Na–S/Te–Na 164 to 175°). Through its 4 Te and 2 S, Hf shares edges with 9 Na and 3 Hf, and corners with 6 Na.", "No moments survive from a start with parallel spins.", "The band gap is direct, at the zone-boundary point k = (0, 1, 0). Here k is in the reciprocal axes of the conventional cell."], "on_the_method": {"known_error": "On compounds with a large volume per atom in our tests, it missed measured formation enthalpies by 0.06 eV per atom and volumes by 1.7% on average. Its competing phases and elements may have used any of our builds. Put on one zero, their energies agreed within 0.13 meV per atom in nine of ten, but about one magnetic run in fifty ended in another state."}}, "run_times": {"relaxation_and_ground_state": ["The learned potential PET-MAD, first guess at the structure, which DFT may not use (12 atoms): 14 s on 4 vCPUs (AMD EPYC).", "r²SCAN+rVV10 single point, 2 runs (12 atoms): 12 s (3×3×3 k-mesh) and 29 s (30 k-points, spin-polarised) on 4 vCPUs (Intel Xeon).", "r²SCAN+rVV10 single point (12 atoms, 135 k-points): 11 s on 16 vCPUs (Intel Xeon).", "r²SCAN+rVV10 relaxation (12 atoms, 30 k-points, 7 steps): 16 s on 16 vCPUs (Intel Xeon).", "r²SCAN+rVV10 single point with band energies (12 atoms, 30 k-points, bands at 78 k-points): 16 s on 16 vCPUs (Intel Xeon).", "r²SCAN+rVV10 single point with band energies (12 atoms, 30 k-points, bands at 5 k-points): 18 s on 4 vCPUs (Intel Xeon).", "r²SCAN+rVV10+SOC single point with band energies, 2 runs (12 atoms, 3×3×3 k-mesh): 17 s (bands at 12 k-points) and 22 s (with a search for the band edges over many further k-points) on 16 vCPUs (Intel Xeon).", "Together these used 27 vCPU-minutes."]}}